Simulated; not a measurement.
{"series": "A molecule breaks one of a surface atom's bonds (the proton's relay: none; the surface: Si(100)-(2×1), with one Cl on each dimer atom; the site: 1; the bond: to *Si (a back bond); the atom's end groups: Cl₂; the atom's bonds to the solid: 2; the earlier steps: 1 × Cl₂; the reacting element: Sn)", "what_changes": "the etchant", "about": "These values are gathered from the members' own records, and the series may have further members that aren't given here. A pair of members is compared in the methods that have both. The methods disagree on it if two put it in opposite orders, each by more than any stated margin, and it's otherwise too close to tell if one is within that margin. Signs are counted likewise. A percentage is null where the mean size is within the margin. Agreement between methods doesn't show that they're right.", "quantities": [{"quantity": "the adsorption energy, in eV", "methods_and_checks": ["Plane-wave PAW DFT on slabs in VASP 6.6.1, with no zero-point terms. A learned potential proposed the structures, r²SCAN+rVV10 converged them, and any other method is a single point on those. Where 17 saddles from the same search were set against experiments, mostly for small molecules on silicon and metals, r²SCAN+rVV10's energy from the gas was off by 0.38 eV on average (70% of their mean size), and too low in 16. Against seven measured activation energies of eliminations from silanes, halodisilanes and germanes in the gas, r²SCAN+rVV10 with zero-point terms was off by 0.18 eV on average (8%), and missed our mark on the changes between like reactions (0.28 eV off, or about 100% of their mean size). On those molecules ωB97M-V (7%) and CCSD(T) (5%) met our marks. The highest step of one atom's removal didn't predict the measured activation energies of eight whole etches of Si and SiO₂, and missed our mark. Three of those, all by halogens or their atoms, had a stage for which no path to a stable product was found, and the other five were off by 0.8 eV on average (about 80%). These checks, and any counts of repeated searches, are from calculations in our DFT code, another code. The quickest 26 of 28 steps that were searched afresh in both codes had the same sort of outcome, though in one a search found only a part of the path. Their r²SCAN+rVV10 barriers and other energies differed by a mean 0.018 eV (under 2%), and by at most 0.05 eV but for two reaction energies (0.13 and 0.28 eV), whose searches probably found different products. The other 2 weren't compared. RPBE has no dispersion term, so can put a state that dispersion binds, as it does a large adsorbed molecule, far too high. The methods' agreement is therefore also counted without it."], "members": [{"member": "Cl₂", "note": "Its own record lists a doubt. A search for the etchant's first reaction there has a record of its own. Its layer is crowded, and the value includes that strain or its relief. In the surface after the step Cl83 lies 2.0 Å under Sn49, where it may not get directly from the gas.", "r²SCAN+rVV10": -0.26, "HSE06-D3(BJ)": -0.24, "rev-vdW-DF2": -0.25, "RPBE": 0.1}, {"member": "HCl", "note": "Its own record lists a doubt. Its layer is crowded, and the value includes that strain or its relief.", "r²SCAN+rVV10": -0.21, "HSE06-D3(BJ)": -0.22, "rev-vdW-DF2": -0.2, "RPBE": 0.02}], "agreement": {"margin": 0.03, "all methods but RPBE": {"on_each_member's_sign": {"agree": 2, "disagree": 0}, "on_each_pair's_order": {"agree": 0, "disagree": 0, "too_close_to_tell": 1}}, "all methods": {"on_each_member's_sign": {"agree": 0, "disagree": 1, "too_close_to_tell": 1}, "on_each_pair's_order": {"agree": 0, "disagree": 1}}, "HSE06-D3(BJ) against r²SCAN+rVV10": {"on_each_member's_sign": {"agree": 2, "disagree": 0}, "on_each_pair's_order": {"agree": 0, "disagree": 0, "too_close_to_tell": 1}, "mean_difference": 0.005, "mean_absolute_difference_as_percent_of_the_mean_size": 6.4, "mean_absolute_difference_in_changes_between_members_as_percent_of_their_mean_size": 60.0}, "rev-vdW-DF2 against r²SCAN+rVV10": {"on_each_member's_sign": {"agree": 2, "disagree": 0}, "on_each_pair's_order": {"agree": 1, "disagree": 0}, "mean_difference": 0.01, "mean_absolute_difference_as_percent_of_the_mean_size": 4.3, "mean_absolute_difference_in_changes_between_members_as_percent_of_their_mean_size": 0.0}, "RPBE against r²SCAN+rVV10": {"on_each_member's_sign": {"agree": 0, "disagree": 1, "too_close_to_tell": 1}, "on_each_pair's_order": {"agree": 0, "disagree": 1}, "mean_difference": 0.295, "mean_absolute_difference_as_percent_of_the_mean_size": 125.5, "mean_absolute_difference_in_changes_between_members_as_percent_of_their_mean_size": 260.0}}}]}